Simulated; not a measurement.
{"formula": "ZrBr2", "space_group": "P-1", "property": "electric field gradients and quadrupole couplings", "method": {"name": "r²SCAN+rVV10", "program": "dft", "known_error": "In our tests on 74 crystals, none a known magnet or with a U, 83 quadrupole couplings lay typically 10% from the measured ones, but small ones can be far off, and in four salts with nearly degenerate d orbitals Fe's Mössbauer splittings were mostly 1.6 to 3 times too large."}, "notes": ["The gradients are for atoms at rest. Vzz is the tensor's principal value of largest size. A coupling is the size of eQVzz/h, for the isotope's tabulated quadrupole moment Q (Stone, IAEA, INDC(NDS)-0833, 2021). A site's number counts its element's sites in the structure's order.", "The gradients are those of the magnetic state, whose order, uneven filling of the orbitals or slight distortion can give a site a gradient or an asymmetry that the structure's symmetry forbids. Where it makes a site's atoms differ, the largest is given. An NQR line leaves out the hyperfine field of that order, which would split it.", "The remaining notes are on the crystal's structure and ground state.", "r²SCAN+rVV10 can choose the wrong magnetic order, or give one to a crystal that really has none."], "caution": "Some of these results are doubtful; see the notes after them.", "values": {"sites": {"Zr1": {"Vzz_1e21_V_per_m2": -2.82, "asymmetry": 0.74, "isotope": "91Zr", "quadrupole_coupling_size_MHz": 12.0, "highest_NQR_line_MHz": 3.31}, "Zr2": {"Vzz_1e21_V_per_m2": -3.14, "asymmetry": 0.68, "isotope": "91Zr", "quadrupole_coupling_size_MHz": 13.4, "highest_NQR_line_MHz": 3.72}, "Zr3": {"Vzz_1e21_V_per_m2": 4.71, "asymmetry": 0.93, "isotope": "91Zr", "quadrupole_coupling_size_MHz": 20.1, "highest_NQR_line_MHz": 5.37}, "Br1": {"Vzz_1e21_V_per_m2": -17.5, "asymmetry": 0.79, "Vzz_axis": "at 90° to its shortest bond (to Zr)", "isotope": "79Br", "quadrupole_coupling_size_MHz": 131, "highest_NQR_line_MHz": 71.8}, "Br2": {"Vzz_1e21_V_per_m2": -12.2, "asymmetry": 0.25, "Vzz_axis": "at 89° to its shortest bond (to Zr)", "isotope": "79Br", "quadrupole_coupling_size_MHz": 91.2, "highest_NQR_line_MHz": 46.1}, "Br3": {"Vzz_1e21_V_per_m2": -17.9, "asymmetry": 0.91, "Vzz_axis": "at 89° to its shortest bond (to Zr)", "isotope": "79Br", "quadrupole_coupling_size_MHz": 133, "highest_NQR_line_MHz": 75.3}, "Br4": {"Vzz_1e21_V_per_m2": -16.4, "asymmetry": 0.74, "Vzz_axis": "at 90° to its shortest bond (to Zr)", "isotope": "79Br", "quadrupole_coupling_size_MHz": 123, "highest_NQR_line_MHz": 66.7}, "Br5": {"Vzz_1e21_V_per_m2": -12.9, "asymmetry": 0.73, "Vzz_axis": "at 90° to its shortest bond (to Zr)", "isotope": "79Br", "quadrupole_coupling_size_MHz": 96.1, "highest_NQR_line_MHz": 52.1}, "Br6": {"Vzz_1e21_V_per_m2": -12.9, "asymmetry": 0.78, "Vzz_axis": "at 89° to its shortest bond (to Zr)", "isotope": "79Br", "quadrupole_coupling_size_MHz": 96.5, "highest_NQR_line_MHz": 53.0}}}, "structure": {"cell": {"a": 8.362, "b": 8.45, "c": 8.517, "alpha": 107.44, "beta": 107.61, "gamma": 107.09}, "sites": [["Zr", "2i", 0.0339, 0.1042, 0.3046], ["Zr", "2i", 0.1024, 0.3068, 0.0351], ["Zr", "2i", 0.2636, 0.0297, 0.0882], ["Br", "2i", 0.0796, 0.2315, 0.6859], ["Br", "2i", 0.151, 0.4612, 0.3804], ["Br", "2i", 0.2362, 0.6924, 0.0816], ["Br", "2i", 0.3134, 0.9238, 0.7774], ["Br", "2i", 0.379, 0.1473, 0.4501], ["Br", "2i", 0.4558, 0.3762, 0.1496]], "relaxed_in": "r²SCAN+rVV10", "starting_structure": "a calculated one from the Materials Project"}, "ground_state": {"method": "r²SCAN+rVV10", "program": "dft", "energy_above_hull_meV_per_atom": 60, "magnetic_order": "antiferromagnetic", "kind_of_order_is_decided_in_this_method": false}, "notes_on_the_results": {"notes": ["By Löwdin's projections, Br1's p orbital along the axis of Vzz holds 1.89 electrons, and the two across it 1.74 each on average; Br3's p orbital along the axis of Vzz holds 1.88 electrons, and the two across it 1.73 each on average; Br4's p orbital along the axis of Vzz holds 1.87 electrons, and the two across it 1.74 each on average. These counts move charge from anions to cations, so they compare only between sites with like neighbours, and to about 0.03 electron. In our tests an imbalance of under 0.2 electron followed the gradient poorly.", "Where the asymmetry is near 1, Vzz's sign and axis say little.", "The remaining notes are on the crystal's structure and ground state.", "The crystal's relaxation began in space group R-3 with 18 atoms in the primitive cell, and didn't keep that symmetry.", "The crystal lies 60 meV per atom above another structure of this formula, one from our own calculations in space group R3m.", "Against the structure on which the magnetic orders were first compared, the lowest one's relaxation strains the crystal by up to 1.2% and shifts atoms by up to 0.23 Å.", "Where a spin is spread over several atoms, as here, the gap in r²SCAN+rVV10 was typically about half of HSE06's in our tests."]}, "run_times": {"this_property": ["r²SCAN+rVV10 single point with electric field gradients (18 atoms, 96 k-points, spin-polarised): 3.6 min on 16 vCPUs (AMD EPYC).", "r²SCAN+rVV10 single point (18 atoms, 96 k-points, spin-polarised): 3.1 min on 16 vCPUs (AMD EPYC).", "Together these used 1.8 vCPU-hours."]}}